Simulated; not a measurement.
{"formula": "CoTa2O6", "space_group": "P4_2/mnm", "property": "relaxed structure and ground state", "method": {"name": "HSEsol", "program": "dft", "in_general": "The crystal is relaxed with density functional theory in a plane-wave PAW code, using HSEsol, a hybrid of PBEsol with a quarter of exact exchange at short range, with spin. DFT starts from a learned potential's guess (PET-MAD or PET-OMat) where that lies near the starting structure, and from the starting structure too where the guess goes far. A few collinear magnetic orders are tried wherever a moment survives, and the relaxation keeps the starting symmetry unless such an order lowers it. All this is at 0 K, for perfectly ordered crystals, without zero-point energy, spin–orbit coupling, a Hubbard U or long-range dispersion forces. Here r²SCAN relaxes each crystal first and searches its magnetic orders. HSEsol then relaxes it again on a coarser k-mesh, and its energy is corrected to the usual mesh by the change that r²SCAN shows between the two. In HSE06, where we tested it, that leaves an error of about 2 meV per atom in an insulator, and up to 20 in a metal. Where both functionals give a crystal no moments and a gap of over 0.15 eV, and r²SCAN shows that the coarser mesh displaces its structure, that is corrected in the same way.", "caveats": ["The hcp Co that was compared keeps the crystal's symmetry. In our tests in HSE06, a state of its d orbitals with lower symmetry lay up to 0.11 eV per atom below that, though still above fcc Co.", "HSEsol keeps HSE06's screening length, which HSE06's authors chose partly by its agreement with 13 solids' measured band gaps, and this crystal may have been among them."]}, "notes": ["The hcp Co that was compared keeps the crystal's symmetry. In our tests in HSE06, a state of its d orbitals with lower symmetry lay up to 0.11 eV per atom below that, though still above fcc Co."], "structure": {"cell": {"a": 4.714, "c": 9.074}, "sites": [["Co", "2a", 0, 0, 0], ["Ta", "4e", 0, 0, 0.3308], ["O", "4f", 0.311, 0.311, 0], ["O", "8j", 0.2956, 0.2956, 0.3239]], "relaxed_in": "HSEsol", "starting_structure": "a measured one from the Crystallography Open Database", "before_relaxation": {"space_group": "P4_2/mnm", "cell": {"a": 4.736, "c": 9.171}, "sites": [["Co", "2a", 0, 0, 0], ["Ta", "4e", 0, 0, 0.3304], ["O", "4f", 0.3109, 0.3109, 0], ["O", "8j", 0.2967, 0.2967, 0.3255]]}}, "values": {"volume_Å3_per_atom": 11.2, "density_g_per_cm3": 8.51, "formation_energy_eV_per_atom": -2.708, "band_gap_eV": 3.78, "least_direct_gap_eV": 3.81, "magnetic_order": "antiferromagnetic", "net_spin_moment_μB_per_formula_unit": 0.0, "largest_atomic_spin_moment_μB": 2.62}, "measured": ["Measured at an unlisted temperature: a = 4.736 Å and c = 9.171 Å (Reimers et al., Journal of Solid State Chemistry 83, 20, 1989; COD 1530640). The relaxed volume is 2.0% smaller. In the measured cell, the relaxed fractional coordinates put every atom within 0.02 Å of its measured place."], "notes_on_the_results": {"notes": ["Relaxed CoTa₂O₆: space group P4_2/mnm, 18 atoms in the primitive cell, 11.20 Å³ per atom, 8.51 g/cm³", "Neighbours: Co has 6 O (2 at 2.07 and 4 at 2.10 Å) [CoO₆ octahedron, angles 81 to 99°]. Ta has 6 O (2 at 1.96, 2 at 1.97 and 2 at 1.99 Å) [TaO₆ octahedron, angles 79 to 96°]. O1 has 2 Ta at 1.99 Å and 1 Co at 2.07 Å. O2 has 2 Ta at 1.96 and 1.97 Å and 1 Co at 2.10 Å. The shortest Co–Ta distance is 3.00 Å and Ta–Ta 3.07 Å.", "Formation energy: −2.708 eV per atom, from ferromagnetic fcc Co (space group Fm-3m; HSEsol puts this form 172 meV per atom lower than hcp Co), bcc Ta (space group Im-3m) and O₂ molecules.", "Magnetism: antiferromagnetic, with no net moment. Spins are opposed in half of the Co–Co pairs at 4.71 Å and in half at 5.63 Å. The spins form (100) layers 2.4 Å apart, two up and two down. The moments within atomic spheres, whose radii are about 0.4 of each atom's shortest bond and so grow with it, are Co ±2.62, O2 ±0.03 μB. r²SCAN searched the magnetic orders from six collinear starts, and its best with opposed spins was then relaxed in HSEsol, as were parallel spins. In HSEsol it lies 2.6 meV per Co below them. In r²SCAN itself, the best order with opposed spins lies 4.2 meV per Co below parallel spins.", "r²SCAN had relaxed the crystal to 11.41 Å³ per atom.", "Band gap (HSEsol): 3.78 eV, indirect. The least direct gap is 3.81 eV. That is in the zone of the magnetic cell, which is twice as large as the crystal's primitive cell and folds its bands. On this structure r²SCAN's gap is 1.70 eV, and direct."]}, "run_times": {"this_calculation": ["r²SCAN single point, 11 runs: from 5 s (18 atoms, 36 k-points, light settings) to 25 s (36 atoms, 18 k-points, spin-polarised, light settings) on 4 vCPUs (AMD EPYC), summing to 2.3 min.", "r²SCAN single point, 5 runs (36 atoms, spin-polarised): from 7 s (3×3×3 k-mesh, light settings) to 52 s (96 k-points) on 16 vCPUs (AMD EPYC), summing to 1.9 min.", "r²SCAN relaxation (18 atoms, 75 k-points, spin-polarised, 5 steps): 7 s on 16 vCPUs (AMD EPYC).", "HSEsol single point, 4 runs (spin-polarised): from 60 s (18 atoms, 32 k-points) to 14 min (36 atoms, 16 k-points) on 16 vCPUs, summing to 25 min.", "PBEsol+U single point, 4 runs (spin-polarised): from 5 s (18 atoms, 18 k-points) to 20 s (36 atoms, 12 k-points) on 4 vCPUs (AMD EPYC), summing to 47 s.", "PBEsol+U search for the lowest filling of the orbitals, 2 runs (spin-polarised, light settings): 35 s (18 atoms, 18 k-points) and 2.4 min (36 atoms, 12 k-points) on 4 vCPUs (AMD EPYC).", "HSEsol relaxation, 2 runs (spin-polarised, 5 steps): 7.8 min (18 atoms, 32 k-points) and 30 min (36 atoms, 16 k-points) on 16 vCPUs.", "r²SCAN single point with band energies, 3 runs (36 atoms, 90 k-points, spin-polarised): from 39 s (bands at 7 k-points) to 69 s (bands at 55 k-points) on 16 vCPUs (AMD EPYC), summing to 2.8 min.", "HSEsol single point with band energies (36 atoms, 45 k-points, bands at 4 k-points, spin-polarised): 11 min on 32 vCPUs (Intel Xeon).", "Together these used 24 vCPU-hours."]}}